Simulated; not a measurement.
{"material": "amorphous Y₀.₆La₀.₄O₁.₅ on 4H-SiC", "family": "amorphous insulators on GaN and silicon carbide", "design": {"channel": "4H-SiC", "host": "Y", "guest": "La", "share": 0.4, "nitrogen": 0}, "what": "one cell of amorphous Y₀.₆La₀.₄O₁.₅", "formula": "La15Y23O57", "method": "Quenched from the melt with the learned potential PET-MAD, which also gave the vibrations, and relaxed with its cell in r²SCAN (our DFT code). The gap with vibrations is from one snapshot, so its difference from the gap at rest is noisy. A gap is at Γ. It passes over one filled level for every 20 anions, and up to as many empty ones that are spread over fewer than ten atoms. The optical permittivity is from r²SCAN in VASP.", "check_against_measurements": {"summary": "Barriers for holes were compared with 18 photoemission values from three groups, mostly of simple oxides on GaN. A change of insulator within one group's values was 0.63 eV off, against 1.03 eV for predicting no change, but among the metal oxides alone it was hardly better than predicting no change. Barriers for electrons failed the same check (1.6 eV off, no better than no change), and oxynitrides, the interface's own dipole and the other properties are unchecked.", "properties": {"barrier for holes": {"bar": "missed, with an error in a change of 0.63 eV, where 0.5 was allowed and predicting no change gives 1.03", "least_change_taken_as_resolved": "0.65 eV"}}, "failed": {"barrier for electrons": "an error in a change of 1.63 eV, against a bar of 0.50 and 1.60 for predicting no change"}}, "known_limit": "Against 12 measured cases on GaN and SiC, ten of this method's conduction edges were within about 0.8 eV, as often high as low. MgO's was about 3 eV too low, and that of an oxide of Al and Ti 1.5 eV too high. So a change in the barrier for electrons between insulators was no better than predicting none.", "caveats": ["By our own rule, a cell is partly crystallised if its cations' strongest Bragg peak is over half a perfect crystal's. Glassy ones have 0.15 to 0.4 of it, and some lie between.", "The hybrid's gaps of these glasses can miss those of real films by about 2 eV either way. Silica's is 9.9 eV against a measured 8.9 (Afanas'ev and Stesmans, 2000), and MgO's barriers on GaN are 2.3 eV for holes and 0.1 for electrons, against a measured 1.2 and 2.8 (Supardan and colleagues, 2019)."], "quench_ps": 13.8, "partly_crystallised": true, "density_g_cm3": 5.291, "optical_permittivity_zz": 3.848, "gap_ev": {"r2scan": 3.878, "hse06": 4.844, "dielectric_dependent_pbe0": 5.66, "dielectric_dependent_pbe0_with_vibrations": 5.469}, "cations": {"La": {"anions_around": 6.267, "median_bond_angstrom": 2.467}, "Y": {"anions_around": 5.696, "median_bond_angstrom": 2.258}}, "largest_force_left_ev_angstrom": 0.04, "structure_from_learned_potential": {"lattice_angstrom": [[11.614, 0.0, 0.0], [0.0, 11.614, 0.0], [0.0, 0.0, 11.614]], "sites_fractional": [["La", 0.9316, 0.6656, 0.1525], ["O", 0.9064, 0.2632, 0.4491], ["La", 0.2776, 0.6968, 0.0263], ["La", 0.8013, 0.9122, 0.9941], ["O", 0.395, 0.2553, 0.2178], ["La", 0.6311, 0.6731, 0.8295], ["La", 0.4501, 0.9213, 0.9502], ["O", 0.7754, 0.673, 0.0109], ["O", 0.6675, 0.3652, 0.7093], ["Y", 0.5117, 0.1771, 0.4615], ["O", 0.7697, 0.6857, 0.2714], ["O", 0.1348, 0.6249, 0.1767], ["O", 0.9922, 0.9981, 0.9322], ["Y", 0.5216, 0.4275, 0.6146], ["O", 0.2821, 0.0148, 0.662], ["Y", 0.2463, 0.4378, 0.5087], ["O", 0.4053, 0.3374, 0.4748], ["La", 0.1427, 0.9198, 0.7991], ["O", 0.6639, 0.3085, 0.4516], ["O", 0.6205, 0.8773, 0.0705], ["O", 0.9285, 0.2834, 0.6972], ["Y", 0.1032, 0.944, 0.0804], ["O", 0.8133, 0.8044, 0.8145], ["Y", 0.4685, 0.9426, 0.6622], ["Y", 0.9673, 0.9355, 0.4617], ["Y", 0.7177, 0.8318, 0.3835], ["O", 0.3101, 0.8085, 0.8458], ["Y", 0.9779, 0.6502, 0.5566], ["O", 0.4547, 0.0745, 0.0806], ["O", 0.5807, 0.5611, 0.4878], ["O", 0.0864, 0.7356, 0.705], ["Y", 0.301, 0.1671, 0.783], ["O", 0.4639, 0.068, 0.8176], ["O", 0.2151, 0.5545, 0.8976], ["La", 0.4198, 0.4361, 0.9155], ["O", 0.4335, 0.3035, 0.7492], ["O", 0.1552, 0.3497, 0.2387], ["O", 0.3596, 0.7955, 0.5915], ["Y", 0.2487, 0.9281, 0.4915], ["Y", 0.1527, 0.45, 0.0809], ["O", 0.3619, 0.0627, 0.4089], ["O", 0.4746, 0.5585, 0.7451], ["La", 0.4175, 0.4462, 0.2676], ["O", 0.8919, 0.4623, 0.219], ["O", 0.1756, 0.0885, 0.186], ["La", 0.9666, 0.6698, 0.8587], ["O", 0.8746, 0.5099, 0.4705], ["O", 0.3265, 0.8188, 0.359], ["Y", 0.0064, 0.403, 0.3591], ["O", 0.9264, 0.5345, 0.7102], ["O", 0.9868, 0.514, 0.993], ["O", 0.1125, 0.0572, 0.4445], ["La", 0.8212, 0.3851, 0.0466], ["O", 0.5762, 0.8504, 0.7857], ["O", 0.0982, 0.7861, 0.9651], ["O", 0.3355, 0.5007, 0.1001], ["O", 0.14, 0.2967, 0.4687], ["Y", 0.5992, 0.2003, 0.7944], ["O", 0.5855, 0.0929, 0.615], ["Y", 0.47, 0.7166, 0.4577], ["O", 0.3387, 0.5765, 0.4079], ["O", 0.8507, 0.7943, 0.5229], ["O", 0.1018, 0.5492, 0.4433], ["O", 0.7529, 0.0735, 0.8379], ["Y", 0.1959, 0.6827, 0.3437], ["Y", 0.2887, 0.1692, 0.0667], ["O", 0.754, 0.2433, 0.1746], ["La", 0.7156, 0.4987, 0.3494], ["Y", 0.9316, 0.1431, 0.8318], ["O", 0.5044, 0.6622, 0.9772], ["La", 0.4403, 0.945, 0.2479], ["O", 0.2441, 0.0447, 0.9312], ["La", 0.2818, 0.6544, 0.7229], ["La", 0.0746, 0.3948, 0.8088], ["O", 0.9414, 0.0196, 0.6351], ["O", 0.5909, 0.1049, 0.3072], ["Y", 0.8173, 0.383, 0.5995], ["O", 0.2117, 0.4644, 0.6805], ["O", 0.5727, 0.2991, 0.9688], ["O", 0.5917, 0.5017, 0.19], ["O", 0.1173, 0.1867, 0.7501], ["O", 0.5526, 0.7779, 0.2934], ["O", 0.9393, 0.8684, 0.1422], ["Y", 0.5678, 0.2073, 0.1382], ["O", 0.8155, 0.9922, 0.3728], ["O", 0.0958, 0.7989, 0.4535], ["O", 0.949, 0.2831, 0.9501], ["Y", 0.0372, 0.1816, 0.5752], ["Y", 0.7694, 0.1744, 0.3474], ["La", 0.7526, 0.9312, 0.6731], ["O", 0.2501, 0.3125, 0.9469], ["Y", 0.224, 0.1854, 0.3376], ["O", 0.3022, 0.8736, 0.111], ["O", 0.5973, 0.8527, 0.53], ["Y", 0.6208, 0.691, 0.1307]]}, "structure_after_r2scan": {"lattice_angstrom": [[11.641, -0.286, -0.392], [-0.286, 11.575, 0.034], [-0.392, 0.034, 11.76]], "sites_fractional": [["La", 0.9067, 0.6615, 0.1554], ["O", 0.9086, 0.2501, 0.4515], ["La", 0.2716, 0.6899, 0.0184], ["La", 0.803, 0.9187, 0.9918], ["O", 0.3688, 0.2477, 0.2264], ["La", 0.6289, 0.691, 0.8443], ["La", 0.4471, 0.94, 0.9538], ["O", 0.7513, 0.7102, 0.0218], ["O", 0.6835, 0.374, 0.7037], ["Y", 0.5109, 0.1904, 0.4644], ["O", 0.7459, 0.6792, 0.2711], ["O", 0.1191, 0.6285, 0.1686], ["O", 0.0002, 0.001, 0.937], ["Y", 0.5314, 0.4425, 0.6223], ["O", 0.2874, 0.0104, 0.6614], ["Y", 0.2537, 0.4384, 0.5051], ["O", 0.4138, 0.3493, 0.4802], ["La", 0.1385, 0.9257, 0.7923], ["O", 0.6759, 0.3059, 0.4527], ["O", 0.6175, 0.8995, 0.0759], ["O", 0.9351, 0.267, 0.6958], ["Y", 0.1069, 0.928, 0.079], ["O", 0.8187, 0.8032, 0.8121], ["Y", 0.4777, 0.9499, 0.6658], ["Y", 0.9643, 0.9228, 0.4587], ["Y", 0.7093, 0.8099, 0.4043], ["O", 0.3149, 0.8061, 0.8495], ["Y", 0.9851, 0.6426, 0.5509], ["O", 0.4469, 0.0947, 0.0827], ["O", 0.5852, 0.576, 0.483], ["O", 0.0966, 0.7367, 0.6959], ["Y", 0.3185, 0.1705, 0.7787], ["O", 0.4782, 0.0774, 0.8159], ["O", 0.1503, 0.5501, 0.9007], ["La", 0.4456, 0.4319, 0.9174], ["O", 0.4572, 0.31, 0.7478], ["O", 0.1436, 0.3575, 0.2421], ["O", 0.3638, 0.7963, 0.5899], ["Y", 0.246, 0.9291, 0.4912], ["Y", 0.1101, 0.4539, 0.0768], ["O", 0.3556, 0.0685, 0.4135], ["O", 0.4861, 0.5655, 0.7514], ["La", 0.3831, 0.4402, 0.255], ["O", 0.8771, 0.4524, 0.221], ["O", 0.174, 0.0812, 0.178], ["La", 0.9723, 0.6586, 0.8502], ["O", 0.873, 0.4991, 0.4631], ["O", 0.3176, 0.8247, 0.3612], ["Y", 0.9989, 0.3964, 0.3617], ["O", 0.9539, 0.5186, 0.6969], ["O", 0.9316, 0.5319, 0.006], ["O", 0.1071, 0.0515, 0.4399], ["La", 0.818, 0.3597, 0.0483], ["O", 0.5845, 0.868, 0.7993], ["O", 0.1, 0.789, 0.9486], ["O", 0.3054, 0.4905, 0.0827], ["O", 0.1431, 0.2919, 0.4723], ["Y", 0.6186, 0.208, 0.7907], ["O", 0.5895, 0.1026, 0.6162], ["Y", 0.4624, 0.7211, 0.4565], ["O", 0.3334, 0.58, 0.3986], ["O", 0.8551, 0.7789, 0.5277], ["O", 0.1038, 0.5449, 0.4436], ["O", 0.7748, 0.0887, 0.8398], ["Y", 0.1874, 0.6818, 0.3374], ["Y", 0.2807, 0.1733, 0.0592], ["O", 0.7559, 0.2209, 0.1789], ["La", 0.7009, 0.4886, 0.3477], ["Y", 0.9564, 0.1565, 0.8498], ["O", 0.4935, 0.6557, 0.991], ["La", 0.4287, 0.9605, 0.2532], ["O", 0.2575, 0.0438, 0.9224], ["La", 0.2873, 0.6679, 0.7183], ["La", 0.1012, 0.3921, 0.7848], ["O", 0.959, 0.9995, 0.6315], ["O", 0.5775, 0.1187, 0.3115], ["Y", 0.8256, 0.3721, 0.5952], ["O", 0.2467, 0.4681, 0.6793], ["O", 0.6122, 0.3098, 0.9685], ["O", 0.5658, 0.4222, 0.1951], ["O", 0.1275, 0.176, 0.7502], ["O", 0.54, 0.7902, 0.2987], ["O", 0.942, 0.8636, 0.1365], ["Y", 0.5655, 0.2314, 0.1503], ["O", 0.7998, 0.9771, 0.3875], ["O", 0.0893, 0.7914, 0.4424], ["O", 0.9989, 0.3037, 0.9673], ["Y", 0.0404, 0.17, 0.5752], ["Y", 0.7631, 0.1592, 0.3529], ["La", 0.7666, 0.9336, 0.6756], ["O", 0.2909, 0.3015, 0.9188], ["Y", 0.2118, 0.1815, 0.3314], ["O", 0.305, 0.8654, 0.1087], ["O", 0.6018, 0.8526, 0.5454], ["Y", 0.607, 0.7257, 0.1347]]}, "run_times": ["r²SCAN and HSE06 on the channel's crystal in our DFT code (8 atoms): 8 s on 16 vCPUs (Intel Xeon).", "melt, quench and vibrations of the glass with PET-MAD, 6 runs (95 atoms): 1,734 to 2,114 s each on 4 vCPUs (AMD EPYC).", "r²SCAN relaxation of the glass in our DFT code, 6 runs (95 atoms): 116 to 530 s each on 16 vCPUs (AMD EPYC, Intel Xeon).", "levels of the glass in our DFT code, once with HSE06 and twice with dielectric-dependent PBE0, 6 runs (95 atoms): 254 to 1,457 s each on 16 vCPUs (AMD EPYC, Intel Xeon).", "melt and quench of the insulator on the channel with PET-MAD, 10 runs (270 atoms): 1,200 to 3,669 s each on 16 vCPUs (AMD EPYC).", "r²SCAN relaxation of the stack in our DFT code, 10 runs (366 atoms): 205 to 463 s each on 16 vCPUs (AMD EPYC, Intel Xeon)."]}